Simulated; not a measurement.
{"formula": "Fe4OF7", "space_group": "Cmc2_1", "property": "relaxed structure and formation energy", "method": {"name": "r²SCAN+U (U = 2.5 eV on Fe)", "program": "dft", "known_error": "On oxides and halides with a U in our tests, it missed measured formation enthalpies by 0.03 eV per atom and volumes by 1% on average. Its competing phases and elements may have used one too. Put on one zero, their energies agreed within 0.13 meV per atom in nine of ten, but about one magnetic run in fifty ended in another state."}, "notes": ["A learned potential took the relaxation's first steps, and DFT finished it. No distortion of lower symmetry was looked for, except any that an order of spins or orbitals brings, so the crystal may be unstable against one.", "The hull is built from a list of measured and predicted phases of these elements, in the same method. Most of those were relaxed by a learned potential and then loosely by DFT, which in a few left the potential's cell as it was.", "The energies of the metals with a U, and of O₂, F₂ and Cl₂, each have a shift that is fitted to measured formation enthalpies.", "In our tests on fluorides of Cr and Co, the method favoured the metal's higher valence by about 0.2 eV per metal atom, which bears on the energy above the hull.", "A label such as Fe1 counts that element's sites, in the structure's order.", "The formation energy is relative to Fe's fitted energy, O₂'s fitted energy and F₂'s fitted energy.", "In our tests on five chlorides and bromides, the gap in r²SCAN with a U was up to 1.5 eV too narrow. We have tested no fluoride, whose gap may be several eV too narrow.", "r²SCAN+U can choose the wrong magnetic order, or give one to a crystal that really has none."], "caution": "Some of these results are doubtful; see the notes after them.", "values": {"formation_energy_eV_per_atom": -2.403, "energy_above_hull_meV_per_atom": 29, "band_gap_eV": 1.21, "gap_is_direct": false, "least_direct_gap_eV": 1.62, "density_g_per_cm3": 4.29, "volume_Å3_per_atom": 12.01, "magnetic_order": "ferrimagnetic", "kind_of_order_is_decided_in_this_method": true, "net_moment_μB_per_formula_unit": 1.0, "dimensions_of_bonding": 3, "is_polar": true, "nearest_neighbours_Å": {"Fe–O": 1.82, "Fe–F": 1.98}, "neighbours": {"Fe1 and Fe3": "1 O at 1.82 to 1.94 Å and 5 F at 2.01 to 2.15 Å [FeOF₅ octahedron, angles 76 to 103°]", "Fe2": "6 F at 1.98 to 2.13 Å [FeF₆ octahedron, angles 76 to 105°]", "O": "3 Fe (1 at 1.82 and 2 at 1.94 Å)", "F1, F4 and F5": "3 Fe at 2.01 to 2.15 Å", "F2 and F3": "3 Fe at 1.98 to 2.12 Å"}, "shortest_distances_of_other_pairs_Å": {"Fe–Fe": 3.03}, "lowest_mixture_of_other_formulas": [{"formula": "FeF2", "space_group": "P4_2/mnm", "share_of_atoms": 0.75, "formation_energy_eV_per_atom": -2.537, "structure_is_from": "the Materials Project"}, {"formula": "Fe2O3", "space_group": "R-3c", "share_of_atoms": 0.139, "formation_energy_eV_per_atom": -1.703, "structure_is_from": "the Materials Project"}, {"formula": "FeF3", "space_group": "R-3c", "share_of_atoms": 0.111, "formation_energy_eV_per_atom": -2.638, "structure_is_from": "the Materials Project"}], "energy_above_that_mixture_meV_per_atom": 29}, "structure": {"cell": {"a": 6.366, "b": 13.744, "c": 6.589}, "sites": [["Fe", "4a", 0, 0.1251, 0], ["Fe", "4a", 0, 0.3736, 0.4618], ["Fe", "8b", 0.2383, 0.1246, 0.4605], ["O", "4a", 0, 0.1279, 0.2767], ["F", "4a", 0, 0.1259, 0.6917], ["F", "4a", 0, 0.3774, 0.1559], ["F", "4a", 0, 0.3779, 0.7622], ["F", "8b", 0.2357, 0.2209, 0.9696], ["F", "8b", 0.2386, 0.0305, 0.9707]], "relaxed_in": "r²SCAN+U (U = 2.5 eV on Fe)", "before_relaxation": {"source": "a calculated one from the Alexandria database", "space_group": "Cmc2_1", "cell": {"a": 6.467, "b": 13.961, "c": 6.692}, "sites": [["Fe", "4a", 0, 0.1252, 0], ["Fe", "4a", 0, 0.3735, 0.466], ["Fe", "8b", 0.2403, 0.1245, 0.4639], ["O", "4a", 0, 0.1278, 0.2771], ["F", "4a", 0, 0.1265, 0.6944], ["F", "4a", 0, 0.3778, 0.1594], ["F", "4a", 0, 0.3783, 0.7672], ["F", "8b", 0.2362, 0.2199, 0.9729], ["F", "8b", 0.2385, 0.0316, 0.9733]]}}, "notes_on_the_results": {"notes": ["Through their 1 O and 5 F, Fe1 and Fe3 each share edges with 2 Fe, and corners with 8 Fe (Fe–O/F–Fe 123 to 136°). Through its 6 F, Fe2 shares edges with 2 Fe, and corners with 8 Fe (Fe–F–Fe 123 to 128°).", "Another structure of this formula, one from the Materials Project in space group Cm, lies 2 meV per atom above the crystal, which counts as a tie, and has nearly the same volume.", "Occupations of the d shells' natural orbitals, out of 1 for each spin, with U = 2.5 eV on Fe: Fe1, majority 1.00, 0.99 × 4 and minority 0.25, 0.16, 0.15, 0.14, 0.05; Fe2, majority 1.00 × 4, 0.99 and minority 0.99, 0.10, 0.06, 0.03 × 2; Fe3, majority 1.00 × 3, 0.99, 0.98 and minority 1.00, 0.11, 0.06, 0.04, 0.03.", "The electrons with a U may settle in several states, and this is the lowest that a search found in this cell.", "The band gap runs from the top of the valence bands at the zone-boundary point k = (0, 1, 0) in the majority spin to the bottom of the conduction bands at the zone-boundary point k = (0, 1, 0) in the other. The least direct gap within one spin lies at a point near k = (0.33, 0, 0). Here k is in the reciprocal axes of the conventional cell."]}, "run_times": {"relaxation_and_ground_state": ["The learned potential PET-OMat, first guess at the structure, which DFT may not use (24 atoms): 8 s on 4 vCPUs (Intel Xeon).", "r²SCAN+U single point, 6 runs (24 atoms): from 27 s (96 k-points, light settings) to 92 s (36 k-points, spin-polarised) on 4 vCPUs (AMD EPYC), summing to 5.6 min.", "r²SCAN+U single point, 60 runs (spin-polarised): from 24 s (24 atoms, 96 k-points, light settings) to 2.1 min (48 atoms, 72 k-points) on 16 vCPUs, summing to 49 min.", "r²SCAN+U search for the lowest filling of the orbitals, 2 runs (24 atoms, 3×3×3 k-mesh, spin-polarised, light settings): 91 s to 17 min each on 4 vCPUs (AMD EPYC).", "r²SCAN+U relaxation, 4 runs (spin-polarised): from 36 s (24 atoms, 36 k-points, 6 steps) to 67 s (48 atoms, 18 k-points, 8 steps) on 16 vCPUs, summing to 3.2 min.", "r²SCAN+U single point with band energies, 2 runs (24 atoms, 144 k-points, spin-polarised): 41 s (bands at 22 k-points) and 66 s (bands at 64 k-points) on 16 vCPUs (AMD EPYC).", "Together these used 16 vCPU-hours."]}}